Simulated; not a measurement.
{"formula": "Rh3Zn2", "space_group": "P4/mmm", "property": "optical response and colour of a metal", "method": {"name": "r²SCAN", "program": "dft", "known_error": "In our tests on 21 metals, its reflectance near 633 nm missed the measured one by 4 percentage points in the median, but by 19 to 28 in copper, TiN and AuAl₂, and in an earlier test by 38 in VN."}, "notes": ["The spectrum is that of independent particles, without local fields or spin–orbit coupling. The free electrons' damping isn't calculated, but taken as 0.1 eV. The transitions between bands are smeared by 0.1 eV, and their lifetimes, which would smooth peaks and dips, are left out.", "A reflectance is a flat surface's at normal incidence, and the colour is that of its mirror reflection in daylight. They and ε are means over polarisations. The film is free-standing and has that mean ε, and the sunlight is AM1.5G. The sphere is far smaller than the wavelength, and a value for a range is a mean over photon energy.", "The lowest plasmon is taken as the first energy at which ε₁ rises through zero with an ε₂ under 2, or under 5 if that zero is sharp."], "values": {"unscreened_plasma_energy_of_free_electrons_eV": 4.95, "least_unscreened_plasma_energy_over_polarisations_eV": 2.99, "polarisation_of_plasmon_and_onset": "across c", "lowest_plasmon_eV": null, "interband_onset_eV": null, "reflectance_percent": {"450 nm": 59, "550 nm": 66, "633 nm": 63, "650 nm": 64}, "permittivity_at_633_nm": {"ε1": -8.6, "ε2": 20}, "interband_ε2": {"0.5 eV": 134, "0.75 eV": 90, "1 eV": 51, "1.25 eV": 37, "1.5 eV": 26, "2 eV": 20, "3 eV": 12, "5 eV": 4.9}, "plasmonic_quality_−ε1/ε2_at_633_nm": 0.43, "colour_CIELAB": {"L*": 84, "a*": -2, "b*": 4, "C*": 4}, "sunlight_absorbed_by_an_opaque_piece_percent": 29, "daylight_through_a_10_nm_film_percent": 22, "width_of_hyperbolic_range_eV": 0.0, "absorption_of_a_small_sphere_in_water_um2_per_um3": {"400 to 700 nm": 16, "700 to 1350 nm": 3.4}, "mean_interband_ε2_from_800_to_2500_nm": 62}, "structure": {"cell": {"a": 2.91, "c": 15.835}, "sites": [["Rh", "1a", 0, 0, 0], ["Rh", "1d", 0.5, 0.5, 0.5], ["Rh", "2g", 0, 0, 0.1942], ["Rh", "2g", 0, 0, 0.3917], ["Zn", "2h", 0.5, 0.5, 0.0971], ["Zn", "2h", 0.5, 0.5, 0.2913]], "relaxed_in": "r²SCAN", "starting_structure": "a calculated one from the Alexandria database"}, "ground_state": {"method": "r²SCAN", "program": "dft", "energy_above_hull_meV_per_atom": 51, "magnetic_order": "none"}, "notes_on_the_results": {"notes": ["The free electrons' plasma energy is 4.95 eV (5.7 across c and 3.0 along c). The plasmon is given for light polarised across c, where the crystal conducts best. That polarisation's ε₁ first rises through zero at 5.21 eV, but with an ε₂ of 4.5 that is too damped to count as a plasmon. With such a loss a zero counts only if its width is under a fifth of its energy, and this one's width is 2.08 eV. That polarisation has no plasmon up to 24 eV.", "For light polarised across c, the ε₂ of the transitions between bands is already over 1 at 0.3 eV, the lowest energy that is looked at, so no onset is given.", "The absorption of a small sphere of it in water has no strong, clear peak between 0.5 and 5 eV, but rises to 84 μm² per μm³ by 5 eV. The sphere's plasmon needs ε₁ near −3.5 and a small ε₂.", "From 5.22 eV to 6.00 eV, ε₁ is negative for one polarisation and positive for another, and that is the widest of several such stretches. But to count as hyperbolic it has to be larger in size than ε₂ in both, and no such range is 0.05 eV wide. Within that stretch it comes nearest at 5.76 eV, where ε is 0.59 + 5.6i across c and −1.0 + 5.2i along c."]}, "run_times": {"this_property": ["r²SCAN single point with independent-particle optics (10 atoms, 484 k-points, 242-point k-mesh for the optics, 150 bands, k·p interpolation between the k-points): 3.0 min on 4 vCPUs (Intel Xeon)."]}}